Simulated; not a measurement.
{"formula": "Pt2NiGa", "space_group": "I4/mmm", "property": "magnetic ground state among collinear orders", "method": {"name": "r²SCAN", "program": "dft", "known_error": "On metals of V to Ni other than oxides and halides in our tests, it told rightly whether a magnet has a net moment or is an antiferromagnet in 82 of 96, made strong magnets' net moments 14% too large on average, and gave moments to 13 of 22 that have no magnetic order. Its competing phases and elements may have used any of our builds. Put on one zero, their energies agreed within 0.13 meV per atom in nine of ten, but about one magnetic run in fifty ended in another state."}, "notes": ["The moments are spins alone, and a site's is that within a sphere whose radius is about 0.4 of its atom's shortest bond.", "The values with spin–orbit coupling rest on a further run, with no atom moved and the spins started along c. All the others leave it out.", "Plain r²SCAN's moments in the antiferromagnetic metals that we tested were about right where the measured ones are large, but 1 to 2 μB too high where those are about 2 μB or less. Plain r²SCAN also gives moments, small or large, to many metals that have no magnetic order."], "caution": "Some of these results are doubtful; see the notes after them.", "values": {"magnetic_order": "antiferromagnetic", "kind_of_order_is_decided_in_this_method": false, "net_moment_μB_per_formula_unit": 0.0, "site_moments_μB": {"Pt": [0.08, -0.08], "Ni": [0.87, -0.87]}, "with_spin_orbit": {"sizes_of_spin_moments_μB": {"Ni": 0.84}}, "without_it_on_the_same_k_points": {"sizes_of_spin_moments_μB": {"Ni": 0.88}}, "list_of_orders_from_another_structure_or_filling": [{"order": "spins opposed in 3/4 of the Ni–Ni pairs at 3.94 Å, half at 4.51 Å and half at 7.08 Å", "energy_meV_per_magnetic_atom": -22}, {"order": "spins opposed in half of the Ni–Ni pairs at 3.94 Å, 1/4 at 4.51 Å and none at 7.08 Å", "energy_meV_per_magnetic_atom": -19.0}, {"order": "the ground state's order (spins opposed in half of the Ni–Ni pairs at 3.94 Å, half at 4.51 Å and all at 7.08 Å)", "energy_meV_per_magnetic_atom": -17.5}, {"order": "spins opposed in half of the Ni–Ni pairs at 3.94 Å, half at 4.51 Å and none at 7.08 Å", "energy_meV_per_magnetic_atom": -17.5}, {"order": "spins opposed in all of the Ni–Ni pairs at 3.94 Å, half at 4.51 Å and none at 7.08 Å", "energy_meV_per_magnetic_atom": -16.4}, {"order": "parallel spins", "energy_meV_per_magnetic_atom": 0}]}, "structure": {"cell": {"a": 3.947, "c": 7.087}, "sites": [["Pt", "4d", 0, 0.5, 0.25], ["Ni", "2a", 0, 0, 0], ["Ga", "2b", 0, 0, 0.5]], "relaxed_in": "r²SCAN", "starting_structure": "a calculated one from the Alexandria database"}, "ground_state": {"method": "r²SCAN", "program": "dft", "energy_above_hull_meV_per_atom": 15}, "notes_on_the_results": {"notes": ["By their coarse meshes of k-points, the list's energies can be several meV off.", "The runs in the list of orders had another structure, spin state or filling of the orbitals than the ground state, so their energies don't measure the coupling of its spins.", "The crystal lies 15 meV per atom above another structure of this formula, one from OQMD in space group P4/mmm.", "The magnetic order is undecided, since the lowest states are too close to rank with confidence. One of them has a net moment of 1.0 μB per formula unit, and the values are for another. Spins are opposed in half of the Ni–Ni pairs at 3.95 Å and in half at 4.51 Å. The spins form alternating (101) layers, 3.4 Å apart.", "This is the lowest state found from 11 collinear starts. The list's distances and energies, per Ni, are from rougher runs with fewer k-points, on the structure to which parallel spins first relaxed. With the two compared states relaxed and with the full k-points, this state lies 2.5 meV per Ni below parallel spins. The order that is lowest in the list ends 3.2 meV per Ni above this one. The list leaves out further states, from −8.8 up.", "Parallel spins gain 23 meV per Ni by a distortion that changes the crystal's symmetry, to which an opposed order led, and the comparison allows for that.", "In its magnetic order, a distortion strains the crystal by up to 0.4% and shifts atoms by up to 0.02 Å, which is averaged out in the structure that is given."]}}